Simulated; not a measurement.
{"formula": "Ni7IrPt4", "space_group": "P-3m1", "property": "Mössbauer parameters", "of": {"nucleus": "193Ir"}, "method": {"name": "r²SCAN", "program": "dft", "known_error": "These runs use the DFT code's usual PAW data, as the ground state did."}, "notes": ["The hyperfine field rests on the calculated magnetic order, leaves out its orbital and dipolar parts, which can be as large, and isn't given as a value. It has hardly been tested at this nucleus, and may be several times off.", "Spin–orbit coupling is left out, which can move the gradients at and beside Ir and Pt. In our tests it moved some heavy elements' by next to nothing, and Bi's in Bi₂Se₃ by over half.", "The gradients are those of the magnetic state, whose order, uneven filling of the orbitals or slight distortion can give a site a gradient or an asymmetry that the structure's symmetry forbids.", "The remaining notes are on the crystal's structure and ground state.", "r²SCAN can give a metal moments that are too large, or that the real one lacks, and can choose the wrong order."], "caution": "The crystal's structure or ground state is in some doubt; see the notes after the results.", "structure": {"cell": {"a": 2.668, "c": 25.023}, "sites": [["Ni", "1a", 0, 0, 0], ["Ni", "2c", 0, 0, 0.2467], ["Ni", "2d", "1/3", "2/3", 0.1713], ["Ni", "2d", "1/3", "2/3", 0.418], ["Ir", "1b", 0, 0, 0.5], ["Pt", "2d", "1/3", "2/3", 0.6674], ["Pt", "2d", "1/3", "2/3", 0.9148]], "relaxed_in": "r²SCAN", "starting_structure": "a calculated one from the Alexandria database"}, "values": {"sites": {"Ir": {"isomer_shift_mm_per_s": 0.7, "quadrupole_splitting_mm_per_s": 1.39, "Vzz_1e21_V_per_m2": 9.03, "asymmetry": 0, "Vzz_axis": "along c", "contact_hyperfine_field_T": null}}}, "ground_state": {"method": "r²SCAN", "program": "dft", "energy_above_hull_meV_per_atom": 62, "magnetic_order": "antiferromagnetic", "kind_of_order_is_decided_in_this_method": false}, "notes_on_the_results": {"notes": ["The parameters are for atoms at rest. Velocities are for the γ ray of 73 keV. The splitting has the sign of eQVzz, for the ground level's tabulated quadrupole moment Q of +751 mb (Stone, IAEA, INDC(NDS)-0833, 2021).", "At Ir, a coarser mesh of k-points changes the quadrupole splitting by 0.09 mm/s.", "At Ir the calculation gives a contact hyperfine field of zero.", "The isomer shift is against Ir metal, from the density at the nucleus by a straight line that is fitted to the measured shifts of 7 sites. So few sites make the known error itself unsure, and five of them are complex ions, which we calculated in salts of our own choice.", "The remaining notes are on the crystal's structure and ground state.", "The magnetic order is undecided, since the lowest states are too close to rank with confidence."]}, "run_times": {"this_property": ["r²SCAN single point with electric field gradients, 3 runs (24 atoms, 576 k-points, spin-polarised): 2.9 to 22 min each on 16 vCPUs (Intel Xeon), summing to 31 min.", "r²SCAN search for the lowest filling of the orbitals with electric field gradients (24 atoms, 576 k-points, spin-polarised): 26 min on 16 vCPUs (Intel Xeon).", "r²SCAN single point with electric field gradients on a coarser k-mesh as a check, 3 runs (24 atoms, 324 k-points, spin-polarised): 1.8 to 3.1 min each on 16 vCPUs (Intel Xeon), summing to 8.0 min.", "r²SCAN search for the lowest filling of the orbitals with electric field gradients on a coarser k-mesh as a check (24 atoms, 324 k-points, spin-polarised): 10 min on 16 vCPUs (Intel Xeon).", "Together these used 20 vCPU-hours."]}}